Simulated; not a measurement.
{"formula": "La3Ni3In8", "space_group": "C2/m", "property": "plasma frequency and Fermi velocity", "method": {"name": "r²SCAN", "program": "The DFT code and BoltzTraP2 26.3.1", "known_error": "In our tests on 28 metals, its plasma frequencies missed the measured ones by 13% in the median and were mostly too high, most of all in the magnets Fe and FeSn, at 1.7 and 2.6 times the measured."}, "notes": ["BoltzTraP2 interpolated the bands from 3740 irreducible k-points. The sums over the Fermi surface are at 300 K, without spin–orbit coupling. The plasma frequency is Drude's, unscreened. All electrons are taken to have one mean free path λ, which isn't calculated. Correlations that make electrons heavier are left out."], "structure": {"cell": {"a": 17.195, "b": 4.813, "c": 9.185, "beta": 122.53}, "sites": [["La", "2a", 0, 0, 0], ["La", "4i", 0.2829, 0, 0.2766], ["Ni", "2c", 0, 0, 0.5], ["Ni", "4i", 0.3421, 0, 0.6768], ["In", "4i", 0.1327, 0, 0.8305], ["In", "4i", 0.1531, 0, 0.4367], ["In", "4i", 0.3528, 0, 0.9645], ["In", "4i", 0.4877, 0, 0.6557]], "relaxed_in": "r²SCAN", "starting_structure": "a calculated one from the Alexandria database"}, "values": {"plasma_frequency_eV": 2.7, "rms_fermi_velocity_1e5_m_per_s": 3.49, "resistivity_times_mean_free_path_1e-16_ohm_m2": 25.9, "lowest_plasma_frequency_eV": 2.06, "highest_plasma_frequency_eV": 3.36, "resistivity_times_mean_free_path_along_best_axis_1e-16_ohm_m2": 17.1, "resistivity_times_mean_free_path_along_worst_axis_1e-16_ohm_m2": 44.9}, "ground_state": {"method": "r²SCAN", "program": "dft", "energy_above_hull_meV_per_atom": 75, "magnetic_order": "none"}, "notes_on_the_results": {"notes": ["The plasma frequency is 3.36 eV along b, 2.52 at 11° from the normal to the bc plane and 2.06 at 11° from c, with a root mean square of 2.70. On their own k-mesh, these sums have 0.52 states per eV and atom at the Fermi level.", "The resistivity times λ is 17.1 × 10⁻¹⁶ Ω m² along b, 28.7 at 13° from the normal to the bc plane and 44.9 at 13° from c, with a harmonic mean of 25.9."]}, "run_times": {"this_property": ["r²SCAN single point with band energies, 11 runs (14 atoms, 135 k-points): from 17 s (bands at 72 k-points) to 2.8 min (bands at 320 k-points) on 16 vCPUs, summing to 14 min.", "BoltzTraP2, band interpolation and Boltzmann transport, 4 runs (14 atoms, 7 bands): from 3 s (184 irreducible k-points) to 8 s (1,330 irreducible k-points) on 4 vCPUs (AMD EPYC), summing to 19 s.", "BoltzTraP2, band interpolation and Boltzmann transport (14 atoms, 7 bands, 3,740 irreducible k-points): 69 s on 32 vCPUs (AMD EPYC).", "Together these used 4.4 vCPU-hours."]}}